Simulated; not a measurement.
{"formula": "RbDyO2", "space_group": "R-3m", "property": "point defect", "of": {"defect": "Pr on Dy's site"}, "method": {"name": "HSE06 supercell at one k-point, with the atoms held where r²SCAN left them after a search in PBEsol, and corrected for its size, with the 4f electrons of Pr held in the core, as many as Pr³⁺ has", "program": "VASP 6.6.1, with our DFT code for the band gap and the permittivities, and pydefect 0.10.1 for the correction", "known_error": "This sort of defect wasn't checked systematically, but donors' levels deeper than 0.1 eV were 0.3 eV from measured ones on average, and anion vacancies' 0.5 eV; any level at which the 4f shell of Pr gains or loses an electron is missing, and so is any charge that needs one."}, "notes": ["Charges from +2 to −2 were calculated, in a supercell of 48 atoms whose images lie 9.7 Å apart. There, at one mean-value k-point, away from Γ, VASP relaxed 15 defect structures with PBEsol, and then, with r²SCAN, the best at each charge that the defect held. A relaxation stops, often at its first step in the second functional, once it is predicted to gain under 4 meV more in the first or 8 meV in the second, and that gain is counted. One that runs out of steps may have up to 50 meV left. The size correction (after Kumagai and Oba) uses a static permittivity of 10.0 to 17.0 by axis.", "An electron that might trap itself beside it wasn't sought.", "The remaining notes are on the crystal's structure and ground state.", "Dy is calculated as trivalent, with its 4f electrons held in the core, so their moment and levels are left out. Its PAW file is pslibrary's, regenerated with an added f projector that was set by agreement with VASP.", "The gap in r²SCAN is usually too narrow, but the 4f levels that are left out, above all Pr's and Tb's, can really lie inside a wide gap, and make the real one narrower still."], "caution": "Some of these results are doubtful; see the notes after them.", "structure": {"cell": {"a": 3.478, "c": 19.527}, "sites": [["Rb", "3a", 0, 0, 0], ["Dy", "3b", 0, 0, 0.5], ["O", "6c", 0, 0, 0.2253]], "relaxed_in": "r²SCAN", "starting_structure": "a measured one from the Crystallography Open Database"}, "values": {"stable_charges": null, "transition_levels": null}, "ground_state": {"method": "r²SCAN", "program": "our DFT code", "energy_above_hull_meV_per_atom": 0, "magnetic_order_without_4f_moments": "none"}, "notes_on_the_results": {"notes": ["VASP then ran HSE06 on three of the defect's structures and on the perfect cell, with the atoms held. Those are the states that were stable in r²SCAN or might become so, and the hybrid hasn't tested any other charge. The valence-band top is the perfect cell's highest level, moved by r²SCAN's step from its k-point to the true top, and the gap of 5.1 eV is HSE06's by our DFT code. The 4f electrons of Dy are held in the core, so any band edge, level or trapping that they would bring is left out.", "Its levels in HSE06 aren't settled, since the study in r²SCAN, with self-interaction taken out, traps a hole on it, and the hybrid binds it less than that study does, and by under 0.6 eV if at all, on a structure from that study.", "Counting from the valence-band top, the study from r²SCAN's energies, in the same gap, has (+1/0) at 0.44 eV. That study's energy at a charge of +1 isn't plain r²SCAN's, whose self-interaction tends to spread a carrier. The trapped hole's energy is taken from its orbital, as calculated in the same structure without that carrier. Not all of that study's levels are settled.", "These further numbers aren't settled. By HSE06's own states, at +1, 0 and −1, (+1/0) lies 0.07 eV above the valence-band top.", "Another form of this crystal is 2 meV per atom lower, so this one may be unstable to a distortion that this supercell can't hold."]}, "run_times": {"this_property": ["Our DFT code, r²SCAN single point (4 atoms, 196 k-points): 5 s on 4 vCPUs (AMD EPYC).", "Our DFT code, HSE06 single point with band energies (4 atoms, 81 k-points, bands at 2 k-points): 19 s on 16 vCPUs (AMD EPYC).", "Our DFT code, r²SCAN single point with band energies (4 atoms, 432 k-points, bands at 4 k-points): 7 s on 4 vCPUs (AMD EPYC).", "Our DFT code, r²SCAN DFPT Γ-point phonons, permittivity and Born charges with their ground state (4 atoms, 196 k-points, 256-point k-mesh for the field's response in a reduced basis, 672-point k-mesh for the sum of the electric susceptibility): 99 s on 4 vCPUs (Intel Xeon 6975P-C).", "pydefect, finite-size charge corrections, 20 runs: 2 to 3 s each on 4 vCPUs, summing to 57 s.", "Its runs, timed or not, include those on the perfect crystal, and the semilocal search for the defect's structures."]}}